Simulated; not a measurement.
{"material": "amorphous Ga₃₂Si₂₈W₂₀Zn₂₀ oxide", "nominal_atomic_percent": {"Ga": 11.27, "O": 64.79, "Si": 9.86, "W": 7.04, "Zn": 7.04}, "how_its_cells_were_made": "The learned potential PET-MAD-S 1.6 cooled 6 melts of about 100 atoms (starting temperature 3400 to 4300 K) at 75 to 96 K/ps, with its pressure corrected to DFT's, to 45% of their starting temperature, and then to 300 K in a few ps. VASP, in r²SCAN+rVV10 without spin, then relaxed each glass's atoms and volume at 0 K. Springs kept the hot anions from pairing. So fast a quench leaves more disorder than a real glass has, and the composition may really crystallise or unmix.", "cell": "Number 3 of 6. One cell's values scatter about the glass's.", "atoms_in_the_cell": {"Ga": 12, "O": 66, "Si": 10, "W": 7, "Zn": 7}, "structure": {"method": "A learned potential's quench, last relaxed in r²SCAN+rVV10 by our DFT code.", "cubic_cell_side_angstrom": 11.36, "positions_angstrom": {"Ga": [[5.09, 3.82, 8.39], [7.84, 4.94, 1.06], [7.08, 5.04, 4.27], [1.0, 9.3, 1.92], [8.46, 2.54, 3.42], [8.01, 7.27, 9.81], [3.42, 9.47, 5.62], [2.5, 7.0, 0.42], [8.99, 4.33, 9.79], [0.48, 3.84, 9.42], [6.16, 2.15, 5.57], [0.8, 0.86, 7.59]], "O": [[2.57, 11.08, 5.18], [6.24, 2.49, 7.51], [2.43, 5.89, 1.96], [5.57, 8.72, 1.6], [6.0, 5.29, 1.15], [0.45, 10.49, 6.56], [11.0, 2.56, 1.0], [10.22, 2.9, 9.43], [11.06, 0.49, 8.94], [6.07, 10.75, 3.63], [6.52, 8.15, 10.44], [7.81, 6.94, 8.02], [3.92, 11.11, 1.9], [8.62, 3.41, 0.21], [7.98, 4.25, 2.86], [0.9, 4.17, 5.7], [9.42, 0.94, 10.96], [6.35, 6.68, 4.01], [8.77, 1.46, 2.05], [3.93, 2.62, 9.37], [5.66, 4.63, 9.93], [10.11, 3.13, 4.16], [8.21, 6.79, 1.77], [0.73, 1.07, 3.7], [7.36, 9.31, 5.69], [9.4, 7.6, 4.26], [0.9, 7.01, 10.92], [2.29, 8.15, 6.25], [5.86, 0.46, 9.16], [6.98, 10.67, 11.25], [8.0, 5.6, 5.82], [4.01, 6.33, 11.15], [3.89, 8.92, 3.95], [8.17, 5.68, 10.73], [1.22, 2.89, 7.98], [0.54, 6.35, 3.91], [2.31, 2.34, 5.67], [9.73, 7.82, 10.18], [2.59, 1.39, 11.13], [11.28, 1.5, 6.02], [3.21, 5.65, 4.72], [10.73, 5.36, 9.56], [8.2, 4.29, 8.17], [2.58, 8.63, 1.26], [6.86, 0.17, 6.76], [6.88, 9.59, 8.38], [8.42, 1.21, 8.57], [1.06, 10.78, 0.9], [1.42, 3.56, 3.25], [1.87, 5.36, 7.59], [4.22, 10.22, 10.28], [4.68, 1.14, 5.63], [2.71, 0.62, 7.58], [8.37, 9.57, 2.64], [4.85, 9.67, 6.72], [3.7, 3.85, 7.03], [0.31, 7.58, 8.44], [5.85, 3.78, 4.78], [9.87, 10.88, 4.58], [0.83, 9.6, 3.78], [7.63, 1.55, 4.67], [1.82, 3.9, 10.57], [3.1, 7.59, 8.86], [4.06, 3.68, 0.44], [5.85, 5.24, 7.28], [10.84, 8.26, 1.79]], "Si": [[11.05, 6.97, 9.9], [3.08, 2.9, 10.75], [3.17, 0.99, 6.01], [7.47, 5.49, 7.39], [6.89, 1.1, 8.1], [6.43, 9.94, 6.84], [2.09, 3.73, 6.85], [4.9, 5.0, 11.3], [9.49, 2.08, 0.76], [9.78, 1.3, 9.43]], "W": [[0.39, 2.69, 4.62], [4.84, 9.88, 2.74], [6.04, 9.88, 10.08], [0.24, 10.93, 4.84], [1.92, 7.17, 7.71], [9.24, 8.06, 2.58], [1.89, 5.36, 3.55]], "Zn": [[0.92, 1.26, 0.85], [7.91, 10.86, 4.31], [7.72, 7.51, 5.32], [6.07, 6.98, 2.13], [2.89, 10.56, 0.31], [4.68, 5.01, 5.73], [3.88, 0.68, 9.2]]}}, "density": {"method": "The volume that VASP's r²SCAN+rVV10 gave after the learned potential's quench.", "known_error": "It was 4% from the measured density (root mean square) in 45 oxide glasses and dense films.", "g_per_cm3": 4.44}, "thermal_conductivity": {"method": "Calculated by the harmonic theory of Allen and Feldman, in r²SCAN+rVV10 without spin, by our plane-wave PAW DFT code. That relaxed the cell's atoms again at its volume, to 0.003 eV/Å, and found its force constants by perturbation theory, at 500 eV and Γ. They were interpolated to 4×4×4 wavevectors, with the long-ranged forces of the Born charges. A mode's diffusivity sums its couplings to the others by the heat flux, and we gave that sum's delta function a Gaussian's standard deviation of 1.1 meV, which is four spacings of the lower half of the modes. The modes have Bose–Einstein statistics, and the structure is frozen at every temperature. Anharmonicity, the long free paths of sound waves, any electrons' heat and a film's interfaces are left out.", "known_error": "It usually reads low, and it failed its check on films. For about 55 bulk oxide glasses at room temperature, it gave a median 0.8 of the measured value, and 0.65 to 1.1 for eight in ten. About a quarter of those were measured as diffusivities, which we multiplied by our own heat capacities. For 19 oxide and nitride films the median was 0.8 too, but that range was 0.5 to 1.6, and it predicted the changes between one laboratory's films no better than assuming none. In–Zn and In–Ga–Zn oxides read 0.45 to 0.75, and no oxide of Hf or Zr could be checked. Other temperatures are nearly unchecked, and the cold values can be much lower still, as Si₃N₄'s was at 100 K.", "at_300_k_w_per_m_k": 0.498, "along_x_y_and_z_at_300_k_w_per_m_k": [0.554, 0.462, 0.478], "by_temperature_w_per_m_k": {"100 K": 0.303, "150 K": 0.384, "200 K": 0.435, "250 K": 0.471, "300 K": 0.498, "400 K": 0.536, "500 K": 0.559, "600 K": 0.574}}, "dielectric_response": {"method": "Perturbation theory in r²SCAN+rVV10 by our DFT code, on a shifted 2×2×2 mesh, with the ions' part from the harmonic modes at Γ. One soft mode can dominate that part in a cell.", "known_error": "These weren't themselves checked against measurements. In 356 oxide cells both constants were a median 2% above those of a method in VASP, whose static constant erred by about 25% against measured oxides. That one was 1.6 to 1.8 times too high for five of nine films with much La or Zr, and only 0.4 to 0.6 of the four highest measured constants, those of Nb₂O₅, SrTa₂O₆, LaLuO₃ and a bismuth borate.", "electronic_dielectric_constant": 2.92, "static_dielectric_constant": 7.57, "mean_born_charges_e": {"Ga": 3.01, "O": -1.72, "Si": 3.25, "W": 4.27, "Zn": 2.18}}, "run_times": ["r²SCAN+rVV10 relaxation, perturbation theory with a field and Allen–Feldman sums in our DFT code (102 atoms): 729 s on 16 vCPUs (AMD EPYC)."]}